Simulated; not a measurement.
{"subject": "Segregation of Cu to the coherent interface of Rh(111) with Ru(0001)", "series": ["Guests at the coherent interface of Rh(111) with Ru(0001), in which the guest changes", "Cu at the interfaces of Rh (fcc), in which the other material or the faces that meet changes"], "method": "Plane-wave PAW r²SCAN, at a cutoff of 450 eV, with no spin–orbit coupling, zero-point energy or entropy. The periodic cell has 132 sites and one guest for every 0.75 nm² of the interface, 9.3 Å from its images. Its size is fixed, and its second interface, whose atoms are held, is 15.4 Å away across the Rh. The learned potential PET-MAD proposed forms at the interface from 16 starts. r²SCAN relaxed 2 of those forms, mostly the likeliest to be lowest. The perfect crystal, in a cell of 108 sites, was searched likewise. The starts had the guest both on sites and in holes, and an atom that it replaces goes to the perfect crystal. A guest beside a vacancy wasn't tried, and a large one may lie lower there. Nor was it tried on the sites of the Ru or inside that, where it may lie lower. Relaxations ran to 0.015 eV/Å, looser than the program's default, on 6 k-points with a Gaussian smearing of 0.25 eV. Each energy is a single point on 33 k-points, at a smearing of 0.15 eV, with a search for lower electronic states, extrapolated to no smearing. In those the program solves a few k-points and interpolates to the rest, which isn't its default, and the search's trials take a coarser mesh. The other cells' meshes are about as dense. The other methods are such single points on r²SCAN's lowest structures, scaled to their own volume of Rh: PBEsol (360 eV, lengths × 0.9943) and RPBE (360 eV, lengths × 1.0142). Neighbours are an element's atoms up to 1.25 times as far as its nearest. A segregation energy is a form's energy less that of the guest's lowest form in the perfect crystal, so a negative one means that the interface binds it. Whether the guest would dissolve or precipitate isn't tested.", "known_errors": "In our tests on 6 cases at interfaces, twice the area moved the lowest segregation energy by 0.04 eV on average (8% of the mean size, and at most 0.11 eV), and the change in the work of separation by 0.07 eV on average (8% of the mean size, and at most 0.18 eV). Harder searches on other potentials found a form over 0.05 eV lower, in the bulk or at the interface, in none of 20 random cases, and on the faces in 4 of 20. None of those tests had a compound wire or SiO2. ", "lab_check": "Too few measurements could be compared to pass or fail our segregation energies at interfaces. Against the only one, a loosely measured enthalpy at Al's interface with Al₂O₃, r²SCAN bound the guest too weakly, by 57% of the measured size.", "clean_interface": {"method": "r²SCAN", "surface_cells_of_wire_and_partner": [1, 1], "angle_between_their_shortest_lattice_vectors_deg": 0.0, "wire_strain_percent": 0, "partner_principal_strains_percent": [-0.6, -0.6], "wire_thickness_A": 15.4, "partner_thickness_A": 8.5, "wire_atoms_in_a_full_layer": 12, "wire_atoms_added_at_the_interface": 0, "wires_outer_layers": [{"atoms": 12, "spacing_from_the_partners_first_layer_A": 2.16}], "pairs_across_the_interface": {"Rh-Ru": {"shortest_A": 2.66, "within_3.46_A": {"pairs_per_nm2": 48.0, "mean_A": 2.66}}}, "work_of_separation_J_m2": 5.1, "work_of_parting_one_layer_within_the_wire_J_m2": 4.34, "found_by": "learned potentials' searches over translations and the number of the wire's atoms, with the lowest forms relaxed in r²SCAN. The orientation and termination were chosen, and the interface was kept sharp."}, "in_the_perfect_crystal": [{"form": "in place of Rh", "r²SCAN": {"site_without_the_guest": {"neighbours": "12 Rh at a mean 2.69 Å", "Voronoi_volume_A3": 13.7}, "guest_to_neighbours_A": {"Rh": [2.68, 2.68, 2.68, 2.68, 2.68, 2.68, 2.68, 2.68, 2.68, 2.68, 2.68, 2.68]}, "guest_Voronoi_volume_A3": 13.6, "largest_move_of_the_host_A": 0.01, "guest_Bader_charge_e": 0.24}}], "at_the_interface": [{"form": "in place of Rh, 3.3 Å from the plane", "such_places_per_nm2": 15.99, "r²SCAN": {"site_without_the_guest": {"neighbours": "12 Rh at a mean 2.70 Å", "Voronoi_volume_A3": 13.8}, "guest_to_neighbours_A": {"Rh": [2.68, 2.68, 2.68, 2.68, 2.68, 2.68, 2.69, 2.69, 2.69, 2.71, 2.71, 2.71]}, "guest_Voronoi_volume_A3": 13.7, "largest_move_of_the_host_A": 0.01, "guest_Bader_charge_e": 0.23, "segregation_energy_eV": -0.06}}, {"form": "in place of Rh, 1.1 Å from the plane", "such_places_per_nm2": 15.99, "r²SCAN": {"site_without_the_guest": {"neighbours": "3 Ru at a mean 2.66 Å and 9 Rh at a mean 2.70 Å", "Voronoi_volume_A3": 13.7}, "guest_to_neighbours_A": {"Rh": [2.68, 2.68, 2.68, 2.68, 2.68, 2.68, 2.68, 2.68, 2.69], "Ru": [2.68, 2.69, 2.69]}, "guest_Voronoi_volume_A3": 13.7, "largest_move_of_the_host_A": 0.02, "guest_Bader_charge_e": 0.2, "segregation_energy_eV": 0.2}}], "lowest_form": {"segregation_energy_eV": {"r²SCAN": -0.06, "PBEsol": -0.07, "RPBE": -0.05}, "agreement": "In r²SCAN and PBEsol the interface binds the guest. In RPBE the value is within 0.05 eV of zero. They span 0.02 eV, or 29% of the largest."}, "cohesion": {"method": "The cell is parted between its two materials by 13 Å of vacuum, with a dipole correction, and relaxed. The change in the work of separation is the guest's energy on the faces less that in its lowest form at the interface (Rice and Wang's measure), so a positive one strengthens it and a negative one embrittles it. This is ideal brittle parting, with no plasticity, and it matters only as far as the guest gathers there. r²SCAN relaxed 4 of the potential's forms on the faces. The two materials stay joined at the cell's second interface.", "lab_check": "This sort missed its lab check, of the sign of a guest's effect on adhesion. With the guest in the lowest form that counted on either face, r²SCAN (in some cases r²SCAN+rVV10) had the right sign in 12 of 13 cases where it lowers a measured adhesion, and in 6 of 11 where it raises one (3 of 11 before we found values on oxides' faces unsound, and stopped counting them). With the guest kept on the wire's face those were 9 of 13 and 9 of 11. Most of the measurements are loose, and a bare face can be far more reactive than a real one.", "doubts": ["Some of these results are doubtful; see the notes after them."], "with_the_guest_on_the_face_of_the_wire": {"form": "in place of Rh, in the outermost plane of the face of Rh", "r²SCAN": {"site_without_the_guest": {"neighbours": "9 Rh at a mean 2.68 Å"}, "guest_to_neighbours_A": {"Rh": [2.68, 2.68, 2.68, 2.68, 2.68, 2.68, 2.68, 2.69, 2.69]}, "largest_move_of_the_host_A": 0.02, "guest_Bader_charge_e": 0.17, "change_in_work_function_eV": -0.04, "segregation_energy_eV": -0.36}, "change_in_work_of_separation_eV_per_guest": {"r²SCAN": -0.3, "PBEsol": -0.34, "RPBE": -0.31}, "at_this_coverage": {"r²SCAN": {"J_m2": -0.06, "percent_of_the_clean_work": -1.3}}, "agreement": "The methods agree on the sign. In r²SCAN, PBEsol and RPBE it lowers the work of separation of the interface. They span 0.04 eV, or 12% of the largest."}, "with_the_guest_on_the_face_of_the_other_material": {"form": "added, 1.9 Å beyond the outermost plane of the face of Ru", "r²SCAN": {"guest_to_neighbours_A": {"Ru": [2.5, 2.5, 2.5]}, "largest_move_of_the_host_A": 0.04, "guest_Bader_charge_e": 0.07, "change_in_work_function_eV": -0.44, "segregation_energy_eV": 0.19}, "change_in_work_of_separation_eV_per_guest": {"r²SCAN": 0.25, "PBEsol": 0.18, "RPBE": 0.03}, "at_this_coverage": {"r²SCAN": {"J_m2": 0.05, "percent_of_the_clean_work": 1.0}}, "agreement": "In r²SCAN and PBEsol it raises the work of this parting, which isn't the easiest. In RPBE the value is within 0.05 eV of zero. They span 0.22 eV, or 88% of the largest."}, "notes_on_the_results": {"doubts": ["In r²SCAN, on the faces, the cell without the guest is magnetic, which may be an artefact.", "The clean Rh parts more easily within itself, so this isn't where the joint would break, and its own atoms may also gain by staying on the other face."]}}, "structure": {"about": "The lowest form at the interface, relaxed in r²SCAN, in Å, from the guest outwards. The interface is normal to z.", "cell": [[8.062, 4.654, 0.0], [-8.062, 4.654, 0.0], [1.344, -0.776, 23.932]], "atoms": "Cu 0.00 0.00 0.00; Rh -1.34 2.32 -0.01; Rh 2.68 0.00 -0.01; Rh -2.68 0.00 -0.01; Rh 1.34 -2.32 -0.01; Rh 1.34 2.32 -0.02; Rh -1.34 -2.32 -0.01; Rh 0.00 -1.54 -2.20; Rh 1.34 0.78 -2.20; Rh -1.34 0.78 -2.20; Rh 1.35 -0.78 2.21; Rh -1.35 -0.78 2.21; Rh 0.00 1.56 2.21; Rh 2.68 -1.55 -2.20; Rh -2.68 -1.55 -2.20; Rh 0.00 3.10 -2.20; Rh 2.68 1.55 2.21; Rh 0.00 -3.10 2.21; Rh -2.68 1.55 2.21; Ru 0.00 -1.55 4.38; Ru -1.34 0.78 4.38; Ru 1.35 0.78 4.38; Rh 0.00 -4.65 -0.01; Rh 4.03 2.33 -0.01; Rh -4.03 2.33 -0.01; Rh -1.34 -3.88 -2.20; Rh 4.03 0.78 -2.20; Rh -4.03 0.78 -2.20; Rh -2.69 3.10 -2.20; Rh 1.34 -0.77 -4.40; Rh -1.34 -0.77 -4.40; Rh 0.00 1.55 -4.40; Rh 1.34 3.88 2.21; Rh 4.03 -0.78 2.22; Rh 2.69 -3.10 2.22; Rh -4.03 -0.78 2.22; Ru -2.68 -1.54 4.37; Ru 2.68 -1.54 4.37; Ru 0.00 3.10 4.37; Rh 5.37 0.00 -0.01; Rh -5.37 0.00 -0.01; Rh 0.00 -3.10 -4.40; Rh 2.69 1.55 -4.40; Rh -2.69 1.55 -4.40; Ru -1.34 -3.87 4.38; Ru 1.34 -3.87 4.38; Ru -4.03 0.78 4.38; Ru 4.03 0.78 4.38; Rh -5.37 -1.55 -2.20; Rh 4.03 -0.77 -4.40; Rh -2.68 -3.10 -4.40; Rh -4.03 -0.77 -4.40; Rh 5.37 1.55 2.22; Rh 1.34 3.88 -4.40; Rh -1.35 3.88 -4.40; Rh 0.00 0.00 -6.59; Ru -1.34 -0.77 6.50; Ru 1.34 -0.77 6.50; Ru 0.00 1.55 6.50; Ru -5.37 -1.55 4.38; Ru 5.38 -1.55 4.38; Rh -6.72 0.78 -2.20; Rh 6.72 -0.77 2.22; Rh -5.38 1.55 -4.40; Rh 1.34 2.33 -6.59; Rh -1.34 2.33 -6.59; Rh 2.69 0.00 -6.59; Rh 1.34 -2.33 -6.59; Rh -2.69 0.00 -6.59; Rh -1.35 -2.33 -6.59; Ru 0.00 -3.10 6.49; Ru -2.69 1.55 6.49; Ru 2.69 1.55 6.49; Ru -2.69 -3.10 6.49; Ru 2.69 -3.10 6.49; Ru -4.03 -0.77 6.49; Ru 4.03 -0.77 6.49; Rh 4.03 2.33 -6.58; Rh -4.03 2.33 -6.58; Rh 5.37 0.00 -6.59; Rh -5.37 0.00 -6.59; Ru 0.00 -1.55 8.64; Ru -1.34 0.78 8.64; Ru 1.35 0.78 8.64; Rh 1.34 0.78 -8.78; Rh 0.00 -1.55 -8.78; Rh -1.34 0.78 -8.78; Ru -2.69 -1.55 8.64; Ru 2.69 -1.55 8.64; Ru 0.00 3.11 8.64; Rh -2.69 -1.55 -8.78; Rh 2.69 -1.55 -8.78; Rh 0.00 3.11 -8.78; Ru -6.72 -0.77 6.49; Ru 6.72 -0.77 6.49; Ru -1.34 -3.87 8.64; Ru 1.34 -3.87 8.64; Ru -4.03 0.78 8.64; Ru 4.03 0.78 8.64; Rh -1.34 -3.88 -8.78; Rh 4.03 0.78 -8.78; Rh -4.03 0.78 -8.78; Rh -2.69 3.11 -8.78; Ru -5.37 -1.55 8.64; Ru 5.38 -1.55 8.64; Rh -8.06 0.00 -6.58; Rh -5.38 -1.55 -8.78; Ru 1.34 -0.77 10.75; Ru -1.34 -0.78 10.75; Ru 0.00 1.55 10.75; Rh -6.72 0.78 -8.78; Rh -1.34 -0.78 -11.02; Rh 1.34 -0.77 -11.02; Rh 0.00 1.55 -11.02; Ru 0.00 -3.10 10.75; Ru -2.69 1.55 10.75; Ru 2.69 1.55 10.75; Rh 0.00 -3.10 -11.02; Rh -2.69 1.55 -11.02; Rh 2.69 1.55 -11.02; Ru -4.03 -0.78 10.75; Ru -2.69 -3.10 10.75; Ru 2.69 -3.10 10.75; Ru 4.03 -0.77 10.75; Rh -2.69 -3.10 -11.02; Rh -4.03 -0.78 -11.02; Rh -1.34 3.88 -11.02; Rh 4.03 -0.78 -11.02; Rh -5.37 1.55 -11.02; Ru -6.72 -0.77 10.75; Ru 6.72 -0.77 10.75; Rh -6.72 -0.78 -11.02"}, "run_times": ["relaxations with the learned potential PET-MAD, which propose the guest's sites, 3 runs (108 to 132 atoms): 113 to 123 s each on 16 vCPUs (AMD EPYC, Intel Xeon).", "r²SCAN relaxation, 7 runs (108 to 132 atoms): 100 to 519 s each on 8 vCPUs (AMD EPYC, Intel Xeon).", "r²SCAN single point, with a search for lower electronic states, in the DFT code, 3 runs (108 to 132 atoms): 33 to 122 s each on one H200.", "PBEsol stresses of the perfect crystal, for its lattice, in the DFT code (1 atoms): 6 s on 16 vCPUs (AMD EPYC).", "PBEsol single point, with a search for lower electronic states, in the DFT code, 2 runs (108 atoms): 144 to 349 s each on 8 vCPUs (AMD EPYC).", "RPBE stresses of the perfect crystal, for its lattice, in the DFT code (1 atoms): 5 s on 16 vCPUs (AMD EPYC).", "RPBE single point, with a search for lower electronic states, in the DFT code, 2 runs (108 atoms): 247 to 345 s each on 8 vCPUs (AMD EPYC).", "r²SCAN single point, with a search for lower electronic states, in the DFT code, 3 runs (132 atoms): 799 to 1,411 s each on 16 vCPUs (AMD EPYC, Intel Xeon).", "PBEsol single point, with a search for lower electronic states, in the DFT code, 2 runs (132 atoms): 291 to 506 s each on 16 vCPUs (AMD EPYC, AMD EPYC 9R45).", "RPBE single point, with a search for lower electronic states, in the DFT code, 2 runs (132 atoms): 568 to 797 s each on 16 vCPUs (AMD EPYC 9755, Intel Xeon 6975P-C).", "r²SCAN relaxation (132 atoms): 20 s on one H200.", "r²SCAN relaxation, 5 runs (132 to 133 atoms): 298 to 1,063 s each on 16 vCPUs (Intel Xeon, Intel Xeon 6975P-C).", "r²SCAN single point, with a search for lower electronic states, in the DFT code, 3 runs (132 to 133 atoms): 1,522 to 2,745 s each on 32 vCPUs (AMD EPYC).", "PBEsol single point, with a search for lower electronic states, in the DFT code, 4 runs (132 to 133 atoms): 406 to 1,099 s each on 32 vCPUs (AMD EPYC, AMD EPYC 9755, Intel Xeon).", "RPBE single point, with a search for lower electronic states, in the DFT code, 4 runs (132 to 133 atoms): 544 to 885 s each on 32 vCPUs (AMD EPYC, Intel Xeon)."]}